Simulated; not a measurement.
{"formula": "LaRu2As2", "space_group": "I4/mmm", "property": "Raman spectrum", "method": {"name": "harmonic modes at Γ, from force constants by perturbation theory in r²SCAN", "program": "The DFT code, with our own scripts for the modes and their symmetries", "known_error": "In our tests on 8 metals, half of 23 measured Raman lines were met within 2.1%, but three were 13 to 15% off."}, "notes": ["Only a few kinds of bond are examined in naming a mode's motion, so it may also stretch others.", "The lines' areas aren't calculated.", "The k-points can move a metal's low modes far: in our tests a denser mesh raised one by half in one metal, and made a large imaginary one real in another."], "caution": "Some of these results are doubtful; see the notes after them.", "values": {"lines_allowed_by_symmetry": 4, "strongest_line_cm-1": null, "strongest_line_percent_of_area": null, "strongest_line_efficiency_1e-9_per_cm_per_sr": null, "total_efficiency_1e-9_per_cm_per_sr": null, "lines": [{"frequency_cm-1": 143, "symmetry": "Eg", "kinetic_energy_and_motion": "As 65%, Ru 35%"}, {"frequency_cm-1": 143, "symmetry": "B1g", "kinetic_energy_and_motion": "Ru 100%"}, {"frequency_cm-1": 245, "symmetry": "A1g", "kinetic_energy_and_motion": "As 100%"}, {"frequency_cm-1": 277, "symmetry": "Eg", "kinetic_energy_and_motion": "Ru 65%, As 35%; stretches Ru–As"}], "optical_modes_by_where_symmetry_allows_them": {"Raman": "A1g + B1g + 2Eg", "infrared": "2A2u + 2Eu"}}, "structure": {"cell": {"a": 4.175, "c": 10.941}, "sites": [["La", "2a", 0, 0, 0], ["Ru", "4d", 0, 0.5, 0.25], ["As", "4e", 0, 0, 0.362]], "relaxed_in": "r²SCAN", "starting_structure": "a calculated one from the Materials Project"}, "ground_state": {"method": "r²SCAN", "program": "dft", "energy_above_hull_meV_per_atom": 8, "magnetic_order": "none"}, "notes_on_the_results": {"notes": ["In r²SCAN the crystal has no gap, so any laser would be in resonance.", "A separate calculation of its harmonic spectrum, by frozen waves, found no imaginary mode at its own wavevectors."]}, "run_times": {"this_property": ["r²SCAN DFPT Γ-point phonons with their ground state (5 atoms, 864 k-points): 2.0 min on 16 vCPUs (AMD EPYC)."]}}